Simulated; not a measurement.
{"formula": "InAl3As4", "space_group": "P-43m", "property": "point defect", "of": {"defect": "Al on In's site"}, "method": {"name": "HSE06 supercell at one k-point, with the atoms relaxed from where r²SCAN left them after a search in PBEsol, and corrected for its size, with r²SCAN's changes of energy in a larger supercell of 96 atoms", "program": "VASP 6.6.1, with our DFT code for the band gap and the permittivities, and pydefect 0.10.1 for the correction", "known_error": "This sort of defect wasn't checked systematically, but donors' levels deeper than 0.1 eV were 0.3 eV from measured ones on average, and anion vacancies' 0.5 eV; those tests had no larger supercell and no relaxation in the hybrid."}, "notes": ["An electron that might trap itself beside it wasn't sought. Only the nearest neighbours are listed, so longer bonds may be left out.", "The remaining notes are on the crystal's structure and ground state.", "The gap in r²SCAN is typically 20 to 30% too narrow, by our tests."], "values": {"host_band_gap_eV": 2.18, "stable_charges": [0], "transition_levels": []}, "structure": {"cell": {"a": 5.78}, "sites": [["In", "1a", 0, 0, 0], ["Al", "3c", 0, 0.5, 0.5], ["As", "4e", 0.2606, 0.2606, 0.2606]], "relaxed_in": "r²SCAN", "starting_structure": "an ordered model of a disordered alloy, made by putting other elements into a structure from the Materials Project or the Crystallography Open Database and relaxing it with the learned potential PET-OMat"}, "ground_state": {"method": "r²SCAN", "program": "our DFT code", "energy_above_hull_meV_per_atom": 11, "magnetic_order": "none"}, "notes_on_the_results": {"notes": ["Charges from +2 to −2 were calculated, in a supercell of 48 atoms whose images lie 10.0 Å apart. There, at one mean-value k-point, away from Γ, VASP relaxed 13 defect structures with PBEsol, and then, with r²SCAN, the best at each charge that the defect held. A relaxation stops, often at its first step in the second functional, once it is predicted to gain under 4 meV more in the first or 8 meV in the second, and that gain is counted. One that runs out of steps may have up to 50 meV left. The size correction (after Kumagai and Oba) uses a static permittivity of 11.2.", "VASP then relaxed the perfect cell and two of the defect's structures in HSE06, on the same lattice. The perfect cell's atoms hardly moved. The valence-band top is the perfect cell's highest level, moved by r²SCAN's step from its k-point to the true top, and the gap of 2.2 eV is HSE06's by our DFT code.", "With r²SCAN, VASP also relaxed the states that are stable or nearly so in a larger supercell, of 96 atoms whose images lie 14.2 Å apart, and corrected them likewise. That changed their energies by +0.01 eV at 0. HSE06 wasn't run in that cell, and its energies at those charges are given the same changes.", "The defect is neutral at every Fermi level, with no level found in the gap. No positive state was found to be stable in the gap. No negative state was found to be stable in the gap.", "Counting from the valence-band top, the study from r²SCAN's energies, in the same gap, has no level in the gap.", "At a charge of 0, it has 4 As at 2.46 Å, where In had 4 As at 2.61 Å.", "The defect's own relaxation in HSE06 gained 0.03 eV at +2 and 0.00 eV at 0."]}, "run_times": {"this_property": ["Our DFT code, r²SCAN single point (8 atoms, 54 k-points): 5 s on 4 vCPUs (AMD EPYC).", "Our DFT code, HSE06 single point (8 atoms, 54 k-points): 14 s on 16 vCPUs (AMD EPYC).", "Our DFT code, r²SCAN single point with band energies (8 atoms, 5×5×5 k-mesh, bands at 4 k-points): 5 s on 4 vCPUs (AMD EPYC).", "Our DFT code, r²SCAN DFPT Γ-point phonons, permittivity and Born charges with their ground state (8 atoms, 5×5×5 k-mesh, further k-points of its own for the field's response): 29 s on 16 vCPUs (AMD EPYC).", "pydefect, finite-size charge corrections, 14 runs: 2 to 3 s each on 4 vCPUs (AMD EPYC), summing to 39 s.", "Its runs, timed or not, include those on the perfect crystal, and the semilocal search for the defect's structures."]}}